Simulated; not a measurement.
{"material": "amorphous Y₀.₆Al₀.₄O₁.₅ on Si", "family": "amorphous insulators on silicon, germanium and other cubic channels", "design": {"channel": "Si", "host": "Y", "guest": "Al", "share": 0.4, "nitrogen": 0}, "what": "one cell of amorphous Y₀.₆Al₀.₄O₁.₅", "formula": "Al17Y25O63", "method": "Quenched from the melt with the learned potential PET-MAD, which also gave the vibrations, and relaxed with its cell in r²SCAN (our DFT code). The gap with vibrations is from one snapshot, so its difference from the gap at rest is noisy. A gap is at Γ. It passes over one filled level for every 20 anions, and up to as many empty ones that are spread over fewer than ten atoms. The optical permittivity is from r²SCAN in VASP.", "check_against_measurements": {"summary": "This method failed its check, against internal photoemission from one group on 12 channels and photoemission from seven groups on silicon. Between channels, a change in the insulator's conduction edge over the channel's valence edge was 0.68 eV off (root mean square), where 0.5 was allowed and predicting no change gives 0.70. A change of insulator was 0.69 eV off for electrons, against 0.64, and 0.87 for holes, against 0.92. Without silica, both were about twice as far off as predicting no change. Against internal photoemission, the conduction edges of insulators other than silica lay 0.5 eV too low on silicon, on average, and 0.5 eV too high on germanium. Barriers for holes were 0.7 eV too high on average, and Al₂O₃'s and HfO₂'s on silicon 0.9 to 2.3 eV too high. Nine of the alloy channels weren't compared, SiGe among them. The channel's gap, which the barrier for electrons subtracts, is unchecked, as are the density, the permittivity and the bonds.", "properties": {}}, "caveats": ["By our own rule, a cell is partly crystallised if its cations' strongest Bragg peak is over half a perfect crystal's. Glassy ones have 0.15 to 0.4 of it, and some lie between.", "The hybrid's gaps of these glasses can miss those of real films by about 2 eV either way. Silica's is 9.9 eV against a measured 8.9 (Afanas'ev and Stesmans, 2000)."], "quench_ps": 13.8, "partly_crystallised": false, "density_g_cm3": 4.329, "optical_permittivity_zz": 3.357, "gap_ev": {"r2scan": 4.451, "hse06": 5.461, "dielectric_dependent_pbe0": 6.645, "dielectric_dependent_pbe0_with_vibrations": 6.42}, "cations": {"Al": {"anions_around": 4.235, "median_bond_angstrom": 1.77}, "Y": {"anions_around": 6.56, "median_bond_angstrom": 2.296}}, "largest_force_left_ev_angstrom": 0.032, "structure_from_learned_potential": {"lattice_angstrom": [[11.269, 0.0, 0.0], [0.0, 11.269, 0.0], [0.0, 0.0, 11.269]], "sites_fractional": [["O", 0.2535, 0.6143, 0.1116], ["Y", 0.6683, 0.192, 0.5481], ["O", 0.2925, 0.3963, 0.9259], ["O", 0.1694, 0.8882, 0.8813], ["O", 0.0845, 0.5169, 0.2427], ["O", 0.1918, 0.6201, 0.4855], ["Al", 0.6575, 0.2423, 0.2329], ["Al", 0.7916, 0.7244, 0.3554], ["Y", 0.2348, 0.121, 0.5432], ["Al", 0.4838, 0.9424, 0.5248], ["Al", 0.2528, 0.9294, 0.0114], ["Al", 0.9306, 0.5282, 0.2731], ["Y", 0.5339, 0.0178, 0.0539], ["O", 0.6149, 0.0197, 0.4804], ["O", 0.5678, 0.4464, 0.9254], ["O", 0.4627, 0.4473, 0.6619], ["Al", 0.7215, 0.6634, 0.8138], ["O", 0.4721, 0.605, 0.394], ["O", 0.2949, 0.2221, 0.1153], ["Y", 0.2513, 0.9242, 0.3044], ["O", 0.6717, 0.0014, 0.9209], ["O", 0.9744, 0.2427, 0.7695], ["Y", 0.6886, 0.5758, 0.0669], ["Al", 0.2315, 0.6386, 0.635], ["O", 0.8478, 0.4136, 0.339], ["O", 0.9063, 0.886, 0.5089], ["O", 0.5847, 0.6099, 0.7672], ["O", 0.3266, 0.4098, 0.258], ["O", 0.9129, 0.6323, 0.4015], ["Y", 0.9479, 0.2596, 0.9827], ["Y", 0.0392, 0.0567, 0.8092], ["Al", 0.9249, 0.2151, 0.6181], ["O", 0.0559, 0.2519, 0.1632], ["Y", 0.3342, 0.2042, 0.9151], ["O", 0.605, 0.2906, 0.3745], ["O", 0.5481, 0.8603, 0.6461], ["O", 0.1328, 0.1845, 0.9264], ["O", 0.2365, 0.1234, 0.3249], ["Al", 0.0627, 0.789, 0.8111], ["O", 0.5455, 0.1354, 0.2139], ["Y", 0.7531, 0.9006, 0.6252], ["O", 0.344, 0.8469, 0.1215], ["Y", 0.5396, 0.7629, 0.279], ["Y", 0.1363, 0.368, 0.7783], ["O", 0.9906, 0.0322, 0.3107], ["Y", 0.7336, 0.9942, 0.3183], ["O", 0.1252, 0.7515, 0.6736], ["Al", 0.9909, 0.8965, 0.2283], ["O", 0.6546, 0.3669, 0.1373], ["O", 0.5524, 0.2415, 0.6886], ["Al", 0.6126, 0.3155, 0.9916], ["O", 0.89, 0.0805, 0.9346], ["O", 0.3622, 0.9967, 0.6101], ["Y", 0.4029, 0.5401, 0.8272], ["O", 0.0328, 0.4339, 0.9481], ["O", 0.379, 0.247, 0.4942], ["O", 0.1718, 0.9997, 0.1267], ["O", 0.0071, 0.3101, 0.5128], ["O", 0.141, 0.9427, 0.4682], ["O", 0.689, 0.5158, 0.5426], ["Al", 0.4157, 0.3015, 0.6365], ["O", 0.1032, 0.7917, 0.2786], ["O", 0.8854, 0.5808, 0.1331], ["O", 0.7759, 0.0872, 0.703], ["O", 0.7969, 0.5303, 0.8596], ["O", 0.77, 0.7257, 0.6839], ["Y", 0.2798, 0.5748, 0.3211], ["Y", 0.0561, 0.6702, 0.097], ["Y", 0.3993, 0.24, 0.3005], ["Y", 0.943, 0.2413, 0.332], ["O", 0.3692, 0.0009, 0.9334], ["O", 0.018, 0.6715, 0.9018], ["Al", 0.7528, 0.1178, 0.8545], ["Y", 0.0559, 0.762, 0.4829], ["O", 0.2334, 0.5218, 0.7303], ["Al", 0.9887, 0.0139, 0.4763], ["O", 0.4202, 0.8807, 0.393], ["Al", 0.3739, 0.7021, 0.0593], ["O", 0.3718, 0.701, 0.6579], ["O", 0.6755, 0.7873, 0.4392], ["O", 0.982, 0.8527, 0.0804], ["Al", 0.9531, 0.5367, 0.8536], ["Y", 0.2039, 0.4039, 0.0987], ["O", 0.6304, 0.9056, 0.1841], ["Y", 0.6527, 0.4144, 0.7397], ["O", 0.8601, 0.1264, 0.4797], ["O", 0.6987, 0.6318, 0.2657], ["O", 0.5151, 0.1993, 0.9808], ["O", 0.7408, 0.2664, 0.9096], ["O", 0.5062, 0.6506, 0.1204], ["O", 0.2857, 0.2414, 0.712], ["Y", 0.3814, 0.862, 0.7642], ["O", 0.7188, 0.7317, 0.9528], ["O", 0.7963, 0.3186, 0.6243], ["O", 0.9386, 0.884, 0.801], ["Y", 0.8913, 0.471, 0.547], ["Y", 0.5563, 0.6662, 0.5846], ["Al", 0.1729, 0.1467, 0.1746], ["O", 0.9906, 0.4993, 0.7085], ["O", 0.8517, 0.8422, 0.2754], ["O", 0.3751, 0.7231, 0.9071], ["Y", 0.8308, 0.8865, 0.9675], ["O", 0.0424, 0.0915, 0.6103], ["O", 0.7896, 0.1652, 0.2324], ["Y", 0.6268, 0.4817, 0.3688]]}, "structure_after_r2scan": {"lattice_angstrom": [[10.94, 0.116, -0.328], [0.116, 11.749, -0.066], [-0.328, -0.066, 11.021]], "sites_fractional": [["O", 0.2499, 0.6155, 0.102], ["Y", 0.6594, 0.1912, 0.5415], ["O", 0.2961, 0.3931, 0.9181], ["O", 0.1534, 0.8911, 0.8878], ["O", 0.0969, 0.5176, 0.2351], ["O", 0.1824, 0.6326, 0.4794], ["Al", 0.6469, 0.2362, 0.2443], ["Al", 0.7882, 0.7046, 0.3482], ["Y", 0.2411, 0.1122, 0.5601], ["Al", 0.496, 0.9438, 0.5259], ["Al", 0.2509, 0.9322, 0.0138], ["Al", 0.9419, 0.5184, 0.268], ["Y", 0.5342, 0.0337, 0.0564], ["O", 0.6339, 0.0131, 0.4952], ["O", 0.5729, 0.4562, 0.9349], ["O", 0.4754, 0.4087, 0.6829], ["Al", 0.7275, 0.6642, 0.8018], ["O", 0.4643, 0.6379, 0.3786], ["O", 0.2847, 0.24, 0.1257], ["Y", 0.2491, 0.943, 0.3163], ["O", 0.6457, 0.0118, 0.894], ["O", 0.9809, 0.2458, 0.7822], ["Y", 0.6885, 0.5884, 0.0518], ["Al", 0.2269, 0.6485, 0.6329], ["O", 0.8819, 0.3992, 0.3313], ["O", 0.8963, 0.9012, 0.5163], ["O", 0.5905, 0.5993, 0.7515], ["O", 0.3646, 0.4276, 0.2791], ["O", 0.9152, 0.6165, 0.3986], ["Y", 0.9357, 0.2705, 0.9715], ["Y", 0.0118, 0.0507, 0.823], ["Al", 0.9228, 0.2107, 0.6283], ["O", 0.0365, 0.2477, 0.1554], ["Y", 0.3262, 0.2075, 0.9218], ["O", 0.5998, 0.299, 0.3798], ["O", 0.561, 0.8537, 0.6447], ["O", 0.1293, 0.1572, 0.9541], ["O", 0.233, 0.1305, 0.3597], ["Al", 0.05, 0.7922, 0.8128], ["O", 0.5252, 0.1385, 0.2241], ["Y", 0.7625, 0.9027, 0.6501], ["O", 0.3438, 0.8404, 0.1172], ["Y", 0.5375, 0.7765, 0.2602], ["Y", 0.1294, 0.3731, 0.7366], ["O", 0.9771, 0.0157, 0.3147], ["Y", 0.7591, 0.978, 0.3391], ["O", 0.112, 0.7514, 0.6741], ["Al", 0.9924, 0.8881, 0.23], ["O", 0.6458, 0.3608, 0.1532], ["O", 0.5852, 0.2093, 0.7276], ["Al", 0.6081, 0.3258, 0.0004], ["O", 0.8648, 0.0917, 0.9442], ["O", 0.3734, 0.9859, 0.6165], ["Y", 0.4075, 0.5349, 0.8182], ["O", 0.0419, 0.4345, 0.9452], ["O", 0.4268, 0.2083, 0.5205], ["O", 0.1812, 0.0079, 0.1338], ["O", 0.0251, 0.3057, 0.5462], ["O", 0.1397, 0.94, 0.479], ["O", 0.6794, 0.5202, 0.5036], ["Al", 0.44, 0.2671, 0.667], ["O", 0.1185, 0.7935, 0.276], ["O", 0.886, 0.58, 0.13], ["O", 0.802, 0.0976, 0.705], ["O", 0.8017, 0.5378, 0.8649], ["O", 0.7724, 0.7182, 0.668], ["Y", 0.2753, 0.59, 0.3203], ["Y", 0.0499, 0.6772, 0.098], ["Y", 0.3881, 0.2422, 0.3186], ["Y", 0.9521, 0.2264, 0.3309], ["O", 0.3644, 0.0064, 0.941], ["O", 0.0213, 0.6714, 0.8984], ["Al", 0.7164, 0.136, 0.836], ["Y", 0.0423, 0.7671, 0.4727], ["O", 0.234, 0.5229, 0.7111], ["Al", 0.9921, 0.0145, 0.4916], ["O", 0.433, 0.8964, 0.3836], ["Al", 0.3643, 0.7026, 0.0476], ["O", 0.3754, 0.7021, 0.6471], ["O", 0.6773, 0.7883, 0.4196], ["O", 0.9717, 0.856, 0.0779], ["Al", 0.9618, 0.5384, 0.8529], ["Y", 0.2107, 0.4197, 0.0898], ["O", 0.6597, 0.9133, 0.1618], ["Y", 0.6678, 0.4129, 0.7513], ["O", 0.8696, 0.1313, 0.4827], ["O", 0.6892, 0.6248, 0.2532], ["O", 0.5163, 0.2089, 0.9849], ["O", 0.7339, 0.2814, 0.9098], ["O", 0.5045, 0.6526, 0.107], ["O", 0.294, 0.2319, 0.7201], ["Y", 0.4002, 0.8527, 0.7613], ["O", 0.7137, 0.742, 0.9369], ["O", 0.7901, 0.318, 0.6195], ["O", 0.9149, 0.8823, 0.8066], ["Y", 0.878, 0.4619, 0.5295], ["Y", 0.572, 0.673, 0.5643], ["Al", 0.1545, 0.1542, 0.1159], ["O", 0.9783, 0.4997, 0.7023], ["O", 0.8732, 0.8152, 0.2922], ["O", 0.3661, 0.7157, 0.8928], ["Y", 0.7984, 0.9053, 0.9841], ["O", 0.05, 0.0868, 0.6291], ["O", 0.7784, 0.1542, 0.2496], ["Y", 0.5788, 0.4836, 0.3288]]}, "run_times": ["r²SCAN and HSE06 on the channel's crystal in our DFT code (8 atoms): 26 s on 16 vCPUs (Intel Xeon).", "melt, quench and vibrations of the glass with PET-MAD, 6 runs (105 atoms): 1,989 to 2,184 s each on 4 vCPUs (AMD EPYC).", "r²SCAN relaxation of the glass in our DFT code, 6 runs (105 atoms): 94 to 702 s each on 16 vCPUs (AMD EPYC, Intel Xeon).", "levels of the glass in our DFT code, once with HSE06 and twice with dielectric-dependent PBE0, 6 runs (105 atoms): 182 to 399 s each on 16 vCPUs (AMD EPYC, Intel Xeon).", "melt and quench of the insulator on the channel with PET-MAD, 10 runs (224 atoms): 549 to 5,176 s each on 16 vCPUs (AMD EPYC, Intel Xeon).", "r²SCAN relaxation of the stack in our DFT code, 10 runs (224 atoms): 84 to 418 s each on 16 vCPUs (AMD EPYC, Intel Xeon)."]}